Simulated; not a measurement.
{"molecule": "PtCl(CO)2", "what": "The cross section and rate for the ionisation of dicarbonylchloroplatinum by electrons, with its polarisability, in the gas", "formula": "C2ClO2Pt", "ligands": {"CO": "carbonyl"}, "about": "Each species is calculated as one molecule in vacuum, in its lowest form found. Molecules are chosen to fill series, and some have never been made.", "series": ["The ions of MCl(CO)2, in the gas", "The ions of PtClₙ(CO)2, in the gas", "The ions of PtCl(CO)ₙ, in the gas"], "method": {"structure": "The lowest form found of the neutral, a doublet, from starts that the learned potential OrbMol-v2 proposed. It was relaxed in ωB97X-D3(BJ), in PySCF.", "cross_section": "The binary-encounter-Bethe (BEB) model of Kim and Rudd (Phys. Rev. A 50, 3954), a formula with no fitted constant, on the binding and kinetic energies of Hartree–Fock orbitals from PySCF 2.15.1. Those are in def2-TZVP. The level with the largest share (94%) of the orbital that ωB97X-D3(BJ)'s ion lacks is moved to ωB97M-V's vertical ionisation energy, as is any that lies above that, and the others keep Hartree–Fock's energies, which are often too deep. The rates depend strongly on those levels, so they're rougher than the peak. It's the total over all the ions that a collision gives, but leaves out excitation followed by autoionisation. Orbitals of like energies are listed together. Atoms beyond Ne have that basis uncontracted, and SBKJC core potentials, after Huo and Kim (Chem. Phys. Lett. 319, 576). Ionisation from those cores is left out.", "on_G₀W₀'s_levels": "The same sum, on ωB97X-D3(BJ)'s orbitals in that basis, with their binding energies from PySCF's G₀W₀ (density-fitted, by analytic continuation), and with no level moved. Each estimates a band of the photoelectron spectrum, without spin–orbit coupling, though beyond about 20 eV a real band often breaks up into satellites. Levels that DFT puts deeper than 40 eV only keep DFT's energies, and are marked so. A level's make-up is Löwdin's, in the free atoms' orbitals. Each spin has levels of its own, which only roughly stand for the ion's multiplets.", "dipole_and_polarisability": "ωB97M-V without its VV10 term, in PySCF, with all electrons in x2c-TZVPPall and diffuse functions. The polarisability is the electronic part alone, from the dipole in small static fields."}, "checks_against_measurements": ["On 1 measured peak cross section of a transition metal's compound, BEB on Hartree–Fock's levels is off by 0.30 Å² (2.0%), but that is too few to judge. BEB on G₀W₀'s levels is off by 9.7%.", "The rates, and the cross sections away from the peak, aren't checked.", "On 23 measured first photoelectron bands of transition metals' compounds (mostly closed shells), G₀W₀ is off by a mean of 0.25 eV (2.6%) and at most 0.7 eV, which passes the limit of 5% that was set beforehand. Their deeper levels aren't checked.", "On 16 measured polarisabilities (of hydrides, halides, three metallocenes and OsO4), ωB97M-V is off by a mean of 0.31 Å³ (3.6%), which passes the limit of 6% that was set beforehand, as do its trends. It had no case like this one, so this counts as unchecked."], "vertical_ionisation_energy_eV": {"ωB97M-V": 8.74, "PBE0-D3(BJ)": 8.77, "r²SCAN-D4": 8.77, "B2GP-PLYP-D3(BJ)": 8.74, "CCSD(T)": 8.67}, "Hartree–Fock_orbitals_[binding_eV,kinetic_eV,electrons]": [[9.8, 47.3, 1, "moved to the ionisation energy"], [10.8, 32.1, 3], [11.2, 33.2, 1], [11.8, 44.4, 1], [12.5, 41.8, 1], [12.6, 58.1, 1], [13.0, 61.8, 1], [13.2, 35.7, 1], [13.7, 50.6, 1], [13.7, 63.0, 1], [14.2, 54.0, 1], [14.8, 49.9, 2], [18.7, 53.0, 5], [19.0, 51.8, 3], [19.3, 51.5, 1], [20.4, 53.7, 3], [23.3, 67.1, 3], [23.6, 63.2, 1], [28.0, 15.4, 2], [42.5, 78.2, 4], [71.9, 63.8, 4], [73.8, 63.8, 2], [122.6, 49.0, 2], [311.2, 436.2, 4], [563.4, 794.4, 4]], "BEB_cross_section_Å²": {"10 eV": 0.0888, "12 eV": 0.472, "15 eV": 1.75, "20 eV": 4.14, "30 eV": 8.24, "50 eV": 12.0, "70 eV": 13.1, "100 eV": 13.1, "200 eV": 10.9, "500 eV": 6.69, "1000 eV": 4.13}, "its_peak": {"eV": 84, "Å²": 13.2}, "BEB_rate_coefficient_for_Maxwellian_electrons_m³_per_s": {"kT = 2 eV": {"value": 2.9e-16, "with_the_methods'_highest_and_lowest_ionisation_energies": [2.9e-16, 3e-16]}, "kT = 3 eV": {"value": 2.4e-15, "with_the_methods'_highest_and_lowest_ionisation_energies": [2.3e-15, 2.4e-15]}, "kT = 5 eV": {"value": 1.6e-14, "with_the_methods'_highest_and_lowest_ionisation_energies": [1.5e-14, 1.6e-14]}, "kT = 10 eV": {"value": 8.3e-14, "with_the_methods'_highest_and_lowest_ionisation_energies": [8.3e-14, 8.4e-14]}}, "on_G₀W₀'s_levels": {"G₀W₀_levels_[binding_eV,kinetic_eV,electrons,make-up]": [[8.7, 50.6, 1, "34% Pt 5d, 26% Cl 3p"], [10.1, 36.0, 2, "72% Cl 3p, 20% Pt 5d"], [10.2, 33.3, 1, "71% Cl 3p"], [10.4, 52.3, 1, "74% Pt 5d"], [10.5, 36.1, 1, "61% Cl 3p, 22% Pt 5d"], [10.8, 56.0, 1, "78% Pt 5d"], [11.2, 61.8, 1, "90% Pt 5d"], [11.6, 36.2, 1, "58% Cl 3p, 22% Pt 5d"], [11.6, 62.3, 1, "90% Pt 5d"], [12.1, 34.6, 1, "60% Cl 3p"], [12.2, 49.1, 2, "67% Pt 5d, 26% Cl 3p"], [13.2, 47.6, 2, "53% Pt 5d, 32% Cl 3p"], [17.1, 53.7, 5, "62% O 2p, 30% C 2p"], [17.4, 53.5, 4, "54% O 2p, 29% C 2p"], [17.7, 57.9, 3, "41% O 2p"], [20.2, 64.3, 3, "37% O 2p, 27% C 2s"], [20.5, 59.2, 1, "31% C 2s, 29% O 2p"], [23.8, 15.7, 2, "90% Cl 3s"], [36.2, 79.3, 4, "57% O 2s"], [64.6, 64.5, 4, "99% Pt 5p", "DFT's"], [65.6, 64.3, 2, "98% Pt 5p", "DFT's"], [110.8, 50.2, 2, "97% Pt 5s", "DFT's"], [284.5, 435.4, 4, "99% C 1s", "DFT's"], [526.5, 793.7, 4, "100% O 1s", "DFT's"]], "BEB_cross_section_Å²": {"10 eV": 0.0935, "12 eV": 0.826, "15 eV": 2.66, "20 eV": 5.67, "30 eV": 10.4, "50 eV": 14.5, "70 eV": 15.5, "100 eV": 15.4, "200 eV": 12.6, "500 eV": 7.63, "1000 eV": 4.68}, "its_peak": {"eV": 80, "Å²": 15.6}, "BEB_rate_coefficient_for_Maxwellian_electrons_m³_per_s": {"kT = 2 eV": 4.5e-16, "kT = 3 eV": 3.4e-15, "kT = 5 eV": 2.1e-14, "kT = 10 eV": 1.1e-13}, "agreement": "Its first level, at 8.65 eV, is 1% below ωB97M-V's vertical ionisation energy without its spin–orbit shift. Its peak is 18% above that on Hartree–Fock's levels, and its rate at kT = 3 eV is 47% above theirs."}, "in_ωB97M-V": {"dipole_moment_D": 3.48, "mean_polarisability_Å³": 12.0}, "atoms_in_ωB97X-D3(BJ)_Å": "Pt 0.000 0.000 0.000; Cl -0.137 1.154 -1.951; C 0.882 -0.736 1.516; O 1.354 -1.197 2.438; C -1.799 -0.616 0.406; O -2.800 -1.021 0.735", "run_times": ["ωB97X-D3(BJ) relaxations of a neutral species, with its vibrations, and its single points in four functionals and with spin–orbit coupling, and its ions at that structure, its Hartree–Fock orbitals and its dipole in small fields, in PySCF (6 atoms): 1,226 s on 8 vCPUs (AMD EPYC).", "ωB97X-D3(BJ) single points of a neutral and its cation, with the neutral's Hartree–Fock orbitals and G0W0 levels, in PySCF (6 atoms): 128 s on 4 vCPUs (AMD EPYC)."]}